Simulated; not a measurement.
{"formula": "Fe3Rh", "space_group": "Immm", "property": "electric field gradients and quadrupole couplings", "method": {"name": "r²SCAN", "program": "dft", "known_error": "In our tests on 74 crystals, none a known magnet or with a U, 83 quadrupole couplings lay typically 10% from the measured ones, but small ones can be far off, and in four salts with nearly degenerate d orbitals Fe's Mössbauer splittings were mostly 1.6 to 3 times too large."}, "notes": ["The gradients are for atoms at rest. Vzz is the tensor's principal value of largest size. A site's number counts its element's sites in the structure's order.", "The gradients are those of the magnetic state, whose order, uneven filling of the orbitals or slight distortion can give a site a gradient or an asymmetry that the structure's symmetry forbids. Where it makes a site's atoms differ, the largest is given.", "The remaining notes are on the crystal's structure and ground state.", "r²SCAN puts the magnetic metals Cr, Fe and Co too low in energy beside many of their compounds, so one that has been made can seem unstable, most of all where that element is among its competing phases.", "r²SCAN can give a metal moments that are too large, or that the real one lacks, and can choose the wrong order."], "caution": "Some of these results are doubtful; see the notes after them.", "structure": {"cell": {"a": 2.923, "b": 4.146, "c": 8.329}, "sites": [["Fe", "2a", 0, 0, 0], ["Fe", "4j", 0.5, 0, 0.2477], ["Rh", "2c", 0.5, 0.5, 0]], "relaxed_in": "r²SCAN", "starting_structure": "a calculated one from the Alexandria database"}, "values": {"sites": {"Fe1": {"Vzz_1e21_V_per_m2": 1.27, "asymmetry": 0.84, "Vzz_axis": "along b"}, "Fe2": {"Vzz_1e21_V_per_m2": 0.9, "asymmetry": 0.29, "Vzz_axis": "along c"}, "Rh": {"Vzz_1e21_V_per_m2": 1.34, "asymmetry": 0.05}}}, "ground_state": {"method": "r²SCAN", "program": "dft", "energy_above_hull_meV_per_atom": 17, "magnetic_order": "ferromagnetic"}, "notes_on_the_results": {"notes": ["By Löwdin's projections, Fe1's d orbitals hold 6.62 electrons, and dxy + dx²−y² − (dxz + dyz)/2 − dz² is +0.15, with z along the axis of Vzz; Fe2's d orbitals hold 6.68 electrons, and dxy + dx²−y² − (dxz + dyz)/2 − dz² is +0.08, with z along the axis of Vzz. These counts move charge from anions to cations, so they compare only between sites with like neighbours, and to about 0.03 electron. A positive imbalance makes Vzz more positive, but uneven p orbitals, which aren't counted, often outweigh it.", "At Rh, a coarser mesh of k-points may change the gradient by up to a quarter, or by 0.04 × 10²¹ V/m² where it is small.", "Where the asymmetry is near 1, Vzz's sign and axis say little.", "The remaining notes are on the crystal's structure and ground state.", "The crystal lies 17 meV per atom above another structure of this formula, one from Alexandria in space group P4/mmm.", "The ground state leaves out spin–orbit coupling, which is strong on Rh, and can change or remove the moments, and with them the order and any gap."]}, "run_times": {"this_property": ["r²SCAN single point with electric field gradients, 2 runs (4 atoms, spin-polarised): 94 s (8,192 k-points) and 2.3 min (20,000 k-points) on 16 vCPUs (Intel Xeon).", "r²SCAN single point (4 atoms, 4,096 k-points, spin-polarised): 24 s on 16 vCPUs (AMD EPYC).", "Together these used 68 vCPU-minutes."]}}